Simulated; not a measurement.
{"material": "amorphous Si₆₁Al₃₄Sc₅ oxynitride with 28% N", "family": "silicate, aluminate and oxynitride glasses", "design": {"Al": 34, "Mg": 0, "Sr": 0, "La": 0, "Y": 0, "Sc": 5, "Ta": 0, "Ti": 0, "nitrogen": 28}, "nominal_atomic_percent": {"Si": 23.61, "Al": 13.16, "Sc": 1.94, "O": 44.13, "N": 17.16}, "method": "A learned potential (a NEP fitted to r²SCAN) cooled 16 melts of about 401 atoms from 3904 K at 7 K/ps in LAMMPS. Anions were kept from pairing in the melts, and any percentage of N in the name is of the anions. The densities and neighbours are the potential's, at 300 K, over the 16 that stayed amorphous. The mean coordination counts the anions around a cation, which lie within 2.4 Å of Al, 2.75 Å of Sc and 2.1 Å of Si, or 0.1 Å more for nitrogen. The neighbours are counted in the same way. The rest are means over small cells, which the potential quenched faster. r²SCAN in the DFT code relaxed the atoms without spin, in a cell whose volume the potential had set, and HSE06 was run on the result. A gap lies between a cell's highest filled and lowest empty levels at Γ, so tail and defect states count. The formation energy is from the elements' crystals and O₂ and N₂ molecules, with no correction. The quench is many orders of magnitude faster than any real melt's, and the glass has no hydrogen or pores, so a deposited film may be denser or lighter. This composition may crystallise, unmix or lose nitrogen when it is really melted.", "check_against_measurements": {"summary": "This method's density was compared with 56 measurements on bulk silicate, aluminate and oxynitride glasses, of which 23 were new after the potential's last refit. It was 4% low on average and 11% low at worst, in the only glass with Ta, and a change between two glasses was off by 3.7% (root mean square). Only one glass had Ti, and every one with nitrogen also had Mg, Sr, Sc, Y or La. The number density is the same quantity over the known mean mass, so it has the same errors. No deposited film was compared, and nor was any gap, formation energy or coordination number.", "properties": {"density": {"bar": "met", "least_change_taken_as_resolved": "8%"}, "number density": {"bar": "met", "least_change_taken_as_resolved": "8%"}}}, "density_g_per_cm3": {"mean": 2.736, "standard_error": 0.009}, "atoms_per_nm3": {"mean": 80.321, "standard_error": 0.254}, "mean_coordination": {"mean": 4.154, "standard_error": 0.007}, "formation_energy_ev_per_atom": {"mean": -2.414, "standard_error": 0.011}, "r2scan_gap_ev": {"mean": 3.496, "standard_error": 0.158}, "hse06_gap_ev": {"mean": 4.598, "standard_error": 0.145}, "each_glass_density_g_per_cm3": [2.753, 2.736, 2.79, 2.733, 2.743, 2.742, 2.731, 2.702, 2.705, 2.669, 2.776, 2.8, 2.733, 2.69, 2.765, 2.717], "neighbours": {"Al": {"O": {"number": 3.078, "distance_angstrom": 1.819}, "N": {"number": 1.134, "distance_angstrom": 1.885}}, "Sc": {"O": {"number": 4.484, "distance_angstrom": 2.206}, "N": {"number": 1.169, "distance_angstrom": 2.243}}, "Si": {"O": {"number": 2.445, "distance_angstrom": 1.645}, "N": {"number": 1.555, "distance_angstrom": 1.727}}}, "small_cells": {"asked": 6, "relaxed": 6, "with_hse06": 6, "whose_relaxation_ended_early": 0, "with_crystalline_order": 0}, "run_times": ["a learned potential's quench at 7 K/ps in LAMMPS, 4 melts to a run, 4 runs (398 to 403 atoms): 3,264 to 3,961 s each on 4 vCPUs (AMD EPYC, Intel Xeon).", "a learned potential's quench of 6 small cells in LAMMPS (80 atoms): 197 s on 4 vCPUs (AMD EPYC).", "r²SCAN relaxation, 6 runs (80 to 83 atoms): 27 to 79 s each on 16 vCPUs (Intel Xeon).", "r²SCAN single point, 6 runs (80 to 83 atoms): 7 to 20 s each on 16 vCPUs (Intel Xeon).", "HSE06 single point, 6 runs (80 to 83 atoms): 22 to 34 s each on 16 vCPUs (Intel Xeon)."]}